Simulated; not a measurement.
{"formula": "CaSe", "space_group": "Fm-3m", "property": "a first look at the mean thermal expansion and, from orthorhombic up, each axis's", "method": {"name": "quasi-harmonic phonons in a learned potential, starting from the crystal as relaxed in r²SCAN+rVV10", "program": "the learned potential PET-MAD", "settings": {"potential": "PET-MAD"}, "run_in": "PET-MAD", "by_quantity": ["bulk modulus: PET-MAD, Reuss's bound at 300 K, on a structure that the potential relaxed and DFT didn't", "Grüneisen parameter, linear thermal expansion: PET-MAD, quasi-harmonic to first order, on a structure that the potential relaxed and DFT didn't, at 300 K", "heat capacity: PET-MAD, quasi-harmonic to first order, at constant pressure, on a structure that the potential relaxed and DFT didn't, at 300 K", "mean linear thermal expansion: PET-MAD, quasi-harmonic to first order, on a structure that the potential relaxed and DFT didn't"], "in_general": "The potential, not DFT, relaxes the crystal, whose phonons are calculated with it pulled and pushed. Grüneisen's relation gives the expansion, at the volume of 0 K. A potential's phonons can change erratically with strain. Which axis expands most is often wrong. The potential gives the forces and stresses. Our own scripts relax the crystal and take its compliance and force constants by finite differences, phonopy interpolates those, and the scripts sum over the modes.", "caveats": ["This first-order formula was chosen here over the full quasi-harmonic one because it matched measured expansions better, and this crystal may have been among those compared."]}, "values": {"mean_linear_thermal_expansion_at_300_K_by_a_learned_potential_in_10⁻⁶/K": 11.7, "mean_linear_thermal_expansion_from_300_to_1000_K_by_a_learned_potential_in_10⁻⁶/K": 12.1, "mean_Grüneisen_parameter_at_300_K_by_a_learned_potential": 1.18, "thermal_pressure_coefficient_at_300_K_by_a_learned_potential_in_MPa/K": 1.77, "Reuss_bulk_modulus_at_300_K_by_a_learned_potential_in_GPa": "49.7 (and 51.1 at 0 K without vibrations)", "heat_capacity_at_constant_pressure_at_300_K_by_a_learned_potential_in_J/(K·mol_of_atoms)": 24.1, "thermal_expansion_along_a_at_300_K_by_a_learned_potential_in_10⁻⁶/K": 11.7, "thermal_expansion_along_b_at_300_K_by_a_learned_potential_in_10⁻⁶/K": 11.7, "thermal_expansion_along_c_at_300_K_by_a_learned_potential_in_10⁻⁶/K": 11.7}, "structure": {"cell": {"a": 5.909}, "sites": [["Ca", "4a", 0, 0, 0], ["Se", "4b", 0.5, 0.5, 0.5]], "relaxed_in": "r²SCAN+rVV10", "starting_structure": "a measured one from the Crystallography Open Database"}, "notes_on_the_results": {"notes": ["Thermal expansion, quasi-harmonic to first order, in the learned potential PET-MAD, which learned r²SCAN. The potential itself relaxed the crystal, to 26.24 Å³ per atom, and every value here is for that structure, which DFT didn't relax. The phonons are on a dense mesh, with the crystal pulled and pushed a little. It leaves out electrons, spins, defects, melting and other changes of phase, and any anharmonicity beyond the modes' shift with strain.", "At 300 K the mean linear coefficient is 11.7 × 10⁻⁶/K. The mean coefficient is 7.7 at 100 K, 10.9 at 200 K, 12.0 at 400 K, 12.1 at 500 K, 12.2 at 700 K, 12.3 at 1000 K and 12.3 at 1300 K, and averages 12.1 from 300 to 1000 K. The modes and the stiffness are kept as at 0 K, so a real crystal's coefficient usually rises further when hot.", "At 300 K the coefficient is the mean Grüneisen parameter, 1.18, times the heat capacity, 1.50 J/(K cm³), over three times the bulk modulus, 50.5 GPa by Reuss's bound, all at the volume that zero-point motion gives at 0 K. The first two multiply to the thermal pressure coefficient, by which the pressure rises at fixed volume: 1.77 MPa/K.", "The lowest third of the modes, at 96 cm⁻¹ on average and with 76% of their kinetic energy on Se, have a Grüneisen parameter of 0.40, and add 1.4 × 10⁻⁶/K to the mean coefficient. For the middle third (149 cm⁻¹, 54% on Se) those are 1.42 and 4.7, and for the highest (201 cm⁻¹, 80% on Ca) 1.76 and 5.6.", "Zero-point motion changes the static crystal's volume by +0.45%, and warming to 300 K by a further +0.73%. That takes the bulk modulus from the static crystal's 51.1 GPa to 49.7. The heat capacity at 300 K is 23.8 J/(K·mol of atoms) at constant volume, and 24.1 at constant pressure."]}, "run_times": {"this_calculation": ["The learned potential PET-MAD, relaxation (2 atoms): 16 s on 4 vCPUs (AMD EPYC).", "The learned potential PET-MAD, relaxation, and quasi-harmonic phonons in supercells (2-atom unit cell): 32 s on 4 vCPUs (AMD EPYC).", "Together these used 3.2 vCPU-minutes."]}}